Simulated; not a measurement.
{"formula": "LiTbO2", "space_group": "Pnma", "property": "surface energy and band edges", "of": {"face": "(0 1 1)", "termination": "O, with Li at 0.59 Å beneath it as cut"}, "method": {"name": "r²SCAN on a slab, with HSE06 for the band edges that are marked so", "program": "our DFT code", "known_error": "In our tests on ten faces, ionisation energies were on average 0.4 eV off in HSE06 and 0.8 in r²SCAN, and up to 1.1 and 1.7 too low (MgO), and seven faces' affinities 0.3 and 0.4 eV off on average, and up to 0.9 and 1.2; the surface energy is untested."}, "notes": ["The band edges are the crystal's own, and leave out the face's states in the gap.", "The cut isn't flat, but goes round some atoms.", "The cut breaks 11.3 Tb–O (2.24 to 2.36 Å) and 5.7 Li–O (2.16 Å) bonds per nm², for the two new faces together.", "The band edges leave out the 4f levels of Tb, which may really lie in the gap and set the ionisation energy or the affinity.", "The slab is bare and stoichiometric. A learned potential (PET-OMat) chose its cut and starting positions, from which r²SCAN relaxed it, with its middle held. A reconstruction may have been missed.", "The remaining notes are on the crystal's structure and ground state.", "Tb is calculated as trivalent, with its 4f electrons held in the core, so their moment and levels are left out. Its PAW file is pslibrary's, regenerated with an added f projector that was set by agreement with VASP.", "Tb's filled 4f level can really lie above the anions' bands, and narrow the gap greatly.", "The gap in r²SCAN is usually too narrow, unless a real 4f level lies inside it."], "caution": "The crystal's structure or ground state is in some doubt; see the notes after the results.", "values": {"surface_energy_J_per_m2": 1.05, "ionisation_energy_eV": 5.74, "electron_affinity_eV": 0.51, "ionisation_energy_hse06_eV": 6.41, "electron_affinity_hse06_eV": 0.18, "gap_at_face_eV": 3.7, "filled_surface_states_above_valence_top_eV": 0.51, "empty_surface_states_below_conduction_bottom_eV": 1.02, "tensile_surface_stress_averaged_over_directions_N_per_m": 0.6, "outer_atoms_move_out_from_slab_middle_A": {"O": -0.16}}, "structure": {"cell": {"a": 11.23, "b": 3.39, "c": 5.283}, "sites": [["Li", "4c", 0.0657, 0.25, 0.0961], ["Tb", "4c", 0.3596, 0.25, 0.0453], ["O", "4c", 0.0268, 0.25, 0.743], ["O", "4c", 0.2036, 0.25, 0.3029]], "relaxed_in": "r²SCAN", "starting_structure": "a calculated one from the Materials Project", "slab": {"atoms": 96, "thickness_A": 17.1, "surface_cell": {"a": 6.28, "b": 11.23, "gamma": 90.0}}}, "ground_state": {"method": "r²SCAN", "program": "our DFT code", "energy_above_hull_meV_per_atom": 0, "magnetic_order_without_4f_moments": "none"}, "notes_on_the_results": {"notes": ["The remaining notes are on the crystal's structure and ground state.", "Only estimates put some other structures of this formula higher, so one may still be lower. They rest on stored DFT results in VASP's r²SCAN, shifted by a fit to the scale of our DFT code's r²SCAN. Only the shift depends on structures that a learned potential relaxed."]}, "run_times": {"this_property": ["The learned potential PET-OMat, first guess at the structure, which DFT may not use (16 atoms): 8 s on 4 vCPUs (AMD EPYC).", "The learned potential PET-OMat, screening and relaxations of candidate slabs, 3 runs (at most 128 atoms): from 40 s (1 face) to 7.6 min (13 faces) on 16 vCPUs (AMD EPYC), summing to 9.9 min.", "Our DFT code, r²SCAN relaxation in a fixed cell, 2 runs (cell with vacuum): 89 s (32 atoms, 10 k-points, 5 steps) and 2.8 min (64 atoms, 6 k-points, 6 steps) on 4 vCPUs (Intel Xeon).", "Our DFT code, r²SCAN single point, 4 runs: from 8 s (16 atoms, 60 k-points) to 64 s (32 atoms, 12 k-points, cell with vacuum) on 4 vCPUs (Intel Xeon), summing to 2.5 min.", "Our DFT code, r²SCAN relaxation in a fixed cell, 5 runs (cell with vacuum): from 7 s (16 atoms, 20 k-points, 4 steps) to 54 s (96 atoms, 6 k-points, 6 steps) on 16 vCPUs (AMD EPYC), summing to 2.0 min.", "Our DFT code, r²SCAN relaxation in a fixed cell (16 atoms, 20 k-points, cell with vacuum, 5 steps): 27 s on 4 vCPUs (AMD EPYC).", "Our DFT code, r²SCAN single point, 4 runs (cell with vacuum): from 9 s (32 atoms, 24 k-points) to 39 s (96 atoms, 8 k-points) on 16 vCPUs (AMD EPYC), summing to 84 s.", "Our DFT code, r²SCAN single point, 7 runs: from 8 s (16 atoms, 12 k-points, cell with vacuum) to 31 s (32 atoms, 24 k-points, cell with vacuum) on 4 vCPUs (AMD EPYC), summing to 2.0 min.", "Our DFT code, r²SCAN single point with band energies, 4 runs (cell with vacuum): from 20 s (32 atoms, 24 k-points, bands at 37 k-points) to 69 s (96 atoms, 8 k-points, bands at 14 k-points) on 16 vCPUs (AMD EPYC), summing to 2.7 min.", "Our DFT code, r²SCAN single point with band energies, 2 runs (16 atoms, bands at 1 k-point): 8 s (24 k-points) and 9 s (32 k-points) on 4 vCPUs (AMD EPYC).", "Our DFT code, HSE06 single point with band energies (16 atoms, 24 k-points, bands at 5 k-points): 69 s on 16 vCPUs (AMD EPYC).", "Our DFT code, HSE06 single point, 4 runs (cell with vacuum): from 35 s (16 atoms, 12 k-points) to 48 min (64 atoms, 4 k-points) on 16 vCPUs (AMD EPYC), summing to 56 min.", "Together these used 20 vCPU-hours.", "These runs were for 4 cuts of its faces together."]}}